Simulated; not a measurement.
{"formula": "Cs3Pb2F7", "space_group": "I4/mmm", "property": "refractive index and optical absorption", "method": {"name": "r²SCAN by independent particles, moved to HSE06's gap, without excitons, local fields, phonons or spin–orbit coupling", "program": "dft", "known_error": "In our tests on 54 crystals with direct gaps over 1.2 eV, it missed the refractive index measured below the gap by 3% on average, while Abbe numbers were about a quarter too high, and absorption near the edge was often only half the measured."}, "notes": ["If p, d or f levels of Pb form a band edge, spin–orbit coupling mixes them, which can shrink the spread between polarisations.", "The onsets share the error of HSE06's gap. In our tests on ten halides of Tl or Pb, HSE06 without spin–orbit coupling missed the measured gap by 0.3 eV on average, either way.", "In our tests on five halides of Tl or Pb, HSE06's gap with the coupling was 0.4 to 1.0 eV narrower than the measured one.", "Coordinates of k are in the reciprocal axes of the conventional cell.", "The remaining notes are on the crystal's structure and ground state.", "Without spin–orbit coupling, the gap in r²SCAN of a halide of Tl or Pb is typically about 10% too narrow.", "With spin–orbit coupling a gap in r²SCAN is usually too narrow, so it needn't be nearer the real one than the gap without."], "caution": "Some of these results are doubtful; see the notes after them.", "values": {"refractive_index_at_long_wavelengths": 1.65, "electronic_permittivity": 2.72, "refractive_index_at_589_nm": 1.68, "birefringence_at_long_wavelengths": 0.004, "birefringence_at_589_nm": 0.008, "abbe_number": 29, "onset_of_direct_absorption_at_1_per_μm_eV": 4.23, "onset_above_band_gap_eV": 0.01, "onset_of_direct_absorption_at_10_per_μm_eV": 5.16, "direct_absorption_at_589_nm_per_μm": 0, "efficiency_of_an_ideal_solar_cell_0.5_μm_thick_by_direct_absorption_percent": 0.0}, "structure": {"cell": {"a": 4.831, "c": 24.507}, "sites": [["Cs", "2a", 0, 0, 0], ["Cs", "4e", 0, 0, 0.186], ["Pb", "4e", 0, 0, 0.4004], ["F", "2b", 0, 0, 0.5], ["F", "4e", 0, 0, 0.3025], ["F", "8g", 0, 0.5, 0.0978]], "relaxed_in": "r²SCAN", "starting_structure": "a calculated one from the Alexandria database"}, "ground_state": {"method": "r²SCAN", "program": "dft", "energy_above_hull_meV_per_atom": 11, "magnetic_order": "none"}, "notes_on_the_results": {"notes": ["Every transition is moved up by 0.67 eV, which makes the least direct gap 4.22 eV, as in HSE06. That is also its band gap.", "The transition across r²SCAN's least direct gap, at the zone-boundary point k = (0.5, 0.5, 0), is allowed: its Kane energy 2|p|²/m is 2.39 eV, as a mean over polarisations (3.6 across c and 0.00 along c). Another strong transition lies only 0.15 eV higher, and isn't counted.", "Some polarisation reaches 1 per μm at 4.22 eV, and at 4.60 eV all of them do, a spread of 0.37 eV. By axis, it is first reached at 4.22 eV across c and 4.60 eV along c.", "Up to 11 eV, the mean ε₂, smoothed by 0.1 eV, has peaks of 2.4 at 6.5 eV and 2.1 at 8.3 eV.", "Spin–orbit coupling, which is left out, narrows the least direct gap by 0.92 eV, and may move the onsets by as much."]}, "run_times": {"this_property": ["HSE06 single point with band energies (12 atoms, 25 k-points, bands at 4 k-points): 8 s on 16 vCPUs (AMD EPYC).", "r²SCAN single point with independent-particle optics (12 atoms, 64 k-points, 105 bands, k·p interpolation between the k-points): 17 s on 4 vCPUs (AMD EPYC).", "r²SCAN single point with independent-particle optics (12 atoms, 64 k-points, 1 k-point for the optics, 28 empty bands): 7 s on 4 vCPUs (AMD EPYC).", "Together these used 3.7 vCPU-minutes."]}}